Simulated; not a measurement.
{"formula": "Ba5Ta4O15", "space_group": "P-3m1", "property": "a U for most anions' p and metals' d shells, and the gap", "method": {"name": "ACBN0, starting from the crystal as relaxed in r²SCAN", "program": "Octopus 16.4; Quantum ESPRESSO 7.5", "run_in": "PBEsol+U by ACBN0", "as_run": ["Octopus calculated a U, less its J, for each shell below, from its own orbitals and occupations by ACBN0, self-consistently in PBEsol, without spin or spin–orbit coupling and with no atom moved."], "by_quantity": ["band gap: PBEsol with ACBN0's U's"], "in_general": "ACBN0 gives most anions' p shells and most metals' filled or filling d shells a U, from their Hartree–Fock energy, self-consistently in PBEsol without spin–orbit coupling. Its orbitals aren't orthogonalised, which can change gaps by 1 eV. A magnet starts from its ground state's order, and its orbitals' states aren't searched. On 67 crystals, four magnetic, our tests missed measured gaps by 0.5 eV on average, and by up to 2.4. Octopus calculates the U's and the bands, and Quantum ESPRESSO checks the gap with the same U's. Our own scripts read the gaps from them."}, "notes": ["Octopus calculated a U, less its J, for each shell below, from its own orbitals and occupations by ACBN0, self-consistently in PBEsol, without spin or spin–orbit coupling and with no atom moved.", "The band edges were sought on the k-mesh, and at the ground state's own edges and nearest valleys."], "values": {"band_gap_by_ACBN0_in_eV": 4.12, "mean_U_of_the_most_electronegative_anion's_p_shell_by_ACBN0_in_eV": 7.1}, "structure": {"cell": {"a": 5.8, "c": 11.85}, "sites": [["Ba", "1a", 0, 0, 0], ["Ba", "2d", "1/3", "2/3", 0.2114], ["Ba", "2d", "1/3", "2/3", 0.5681], ["Ta", "2c", 0, 0, 0.3137], ["Ta", "2d", "1/3", "2/3", 0.8962], ["O", "3e", 0.5, 0, 0], ["O", "6i", 0.1633, 0.8367, 0.3859], ["O", "6i", 0.1689, 0.8311, 0.8093]], "relaxed_in": "r²SCAN", "starting_structure": "a measured one from the Crystallography Open Database"}, "notes_on_the_results": {"notes": ["Hubbard U: Ta1 5d 0.32, Ta2 5d 0.62, O1 2p 7.34, O2 2p 6.95 and O3 2p 7.16 eV. No other shell gets one. A state counts towards a U by its share on that shell, so the U is smaller, often by half, where the shell's band mixes with another.", "Band gap: those U's give 4.12 eV (Quantum ESPRESSO, which checks it, gives 4.11 eV). It is indirect, and the least direct one is 4.14 eV. In plain PBEsol, on the same structure, the gap is 3.16 eV."]}, "run_times": {"this_calculation": ["Octopus, PBEsol ACBN0 self-consistent DFT+U ground state with a second run without U (24 atoms, 32 k-points, 34×34×70 real-space grid): 78 min on 32 vCPUs (Intel Xeon)."]}}